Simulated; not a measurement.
{"formula": "Sr2Pd5Ga5", "space_group": "Pmmm", "property": "plasma frequency and Fermi velocity", "method": {"name": "r²SCAN", "program": "The DFT code and BoltzTraP2 26.3.1", "known_error": "In our tests on 28 metals, its plasma frequencies missed the measured ones by 13% in the median and were mostly too high, most of all in the magnets Fe and FeSn, at 1.7 and 2.6 times the measured."}, "notes": ["BoltzTraP2 interpolated the bands from 1089 irreducible k-points. The sums over the Fermi surface are at 300 K, without spin–orbit coupling. The plasma frequency is Drude's, unscreened. All electrons are taken to have one mean free path λ, which isn't calculated. Correlations that make electrons heavier are left out."], "structure": {"cell": {"a": 4.223, "b": 5.448, "c": 9.723}, "sites": [["Sr", "1a", 0, 0, 0], ["Sr", "1g", 0, 0.5, 0.5], ["Pd", "1d", 0.5, 0, 0.5], ["Pd", "2q", 0, 0, 0.3106], ["Pd", "2r", 0, 0.5, 0.1675], ["Ga", "1f", 0.5, 0.5, 0], ["Ga", "4v", 0.5, 0.251, 0.26]], "relaxed_in": "r²SCAN", "starting_structure": "a calculated one from the Alexandria database"}, "values": {"plasma_frequency_eV": 4.53, "rms_fermi_velocity_1e5_m_per_s": 5.9, "resistivity_times_mean_free_path_1e-16_ohm_m2": 16.2, "lowest_plasma_frequency_eV": 3.93, "highest_plasma_frequency_eV": 5.22, "resistivity_times_mean_free_path_along_best_axis_1e-16_ohm_m2": 13.3, "resistivity_times_mean_free_path_along_worst_axis_1e-16_ohm_m2": 20.3}, "ground_state": {"method": "r²SCAN", "program": "dft", "energy_above_hull_meV_per_atom": 84, "magnetic_order": "none"}, "notes_on_the_results": {"notes": ["The plasma frequency is 5.22 eV along a, 4.34 along b and 3.93 along c, with a root mean square of 4.53. On their own k-mesh, these sums have 0.42 states per eV and atom at the Fermi level.", "The resistivity times λ is 13.3 × 10⁻¹⁶ Ω m² along a, 16.5 along b and 20.3 along c, with a harmonic mean of 16.2."]}, "run_times": {"this_property": ["r²SCAN single point with band energies, 7 runs (12 atoms, 210 k-points): from 12 s (bands at 72 k-points) to 35 s (bands at 1,089 k-points) on 16 vCPUs, summing to 2.4 min.", "BoltzTraP2, band interpolation and Boltzmann transport, 4 runs (12 atoms, 7 bands): from 5 s (72 irreducible k-points) to 11 s (1,089 irreducible k-points) on 4 vCPUs (Intel Xeon), summing to 29 s.", "Together these used 41 vCPU-minutes."]}}